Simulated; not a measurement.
{"material": "amorphous Ge₂₀Se₇₁S₉", "nominal_atomic_percent": {"Ge": 20.0, "S": 9.0, "Se": 71.0}, "how_its_cells_were_made": "A learned potential (a NEP) cooled 6 melts of about 100 atoms (starting temperature 1200 K) at 0.7 K/ps, under 0.3 GPa, and another, PET-MAD, annealed them. VASP, in r²SCAN+rVV10 without spin, then relaxed each glass's atoms and volume at 0 K. The melts were cooled under a load, which was chosen to bring six trial glasses near their measured densities. So fast a quench leaves more disorder than a real glass has, and the composition may really crystallise or unmix.", "cell": "Number 2 of 6. One cell's values scatter about the glass's.", "atoms_in_the_cell": {"Ge": 20, "S": 9, "Se": 71}, "structure": {"method": "A learned potential's quench, last relaxed in r²SCAN+rVV10 by our DFT code.", "cubic_cell_side_angstrom": 14.489, "positions_angstrom": {"Ge": [[6.9, 1.46, 10.9], [1.09, 14.27, 12.09], [7.91, 0.02, 8.42], [7.81, 0.06, 1.73], [0.59, 11.61, 1.29], [0.09, 2.9, 8.08], [7.82, 13.38, 5.26], [7.73, 9.49, 13.07], [5.18, 1.57, 1.78], [13.47, 2.68, 12.91], [10.24, 5.0, 1.9], [13.34, 12.11, 4.17], [10.92, 1.58, 0.77], [0.15, 7.44, 11.74], [3.9, 12.76, 5.71], [4.47, 8.66, 5.57], [2.66, 7.17, 10.03], [6.77, 6.18, 5.73], [12.05, 3.15, 9.54], [9.55, 8.05, 1.75]], "S": [[12.95, 11.84, 0.62], [14.3, 6.92, 6.38], [12.19, 12.64, 7.45], [14.08, 8.49, 0.36], [9.67, 5.63, 9.46], [12.82, 1.5, 8.27], [10.2, 3.92, 8.49], [7.25, 2.07, 2.56], [13.82, 4.49, 9.47]], "Se": [[11.57, 8.49, 10.37], [13.08, 5.17, 5.99], [2.95, 5.72, 8.19], [13.37, 13.33, 12.11], [11.29, 3.71, 3.6], [9.15, 6.01, 5.45], [13.85, 4.81, 13.92], [2.11, 6.16, 12.13], [13.71, 11.65, 10.46], [4.61, 3.09, 0.05], [13.2, 1.13, 0.22], [8.15, 6.14, 1.57], [2.26, 14.32, 14.15], [5.77, 12.56, 11.78], [0.31, 3.55, 5.8], [5.92, 1.24, 8.76], [11.45, 2.47, 11.7], [2.81, 9.65, 6.94], [5.75, 6.32, 3.57], [3.6, 6.75, 4.49], [6.95, 3.33, 13.97], [5.63, 13.78, 1.27], [9.04, 0.51, 10.44], [11.61, 6.92, 2.06], [5.64, 14.36, 5.41], [2.44, 12.0, 14.38], [1.21, 9.31, 1.62], [6.28, 8.08, 7.01], [9.86, 8.24, 5.44], [7.39, 11.81, 13.42], [9.95, 10.22, 10.28], [10.65, 1.5, 3.13], [12.69, 6.2, 12.45], [8.29, 11.42, 6.46], [8.88, 13.01, 3.18], [3.41, 11.49, 3.76], [7.37, 12.18, 8.49], [8.87, 9.36, 3.63], [14.36, 9.5, 12.88], [11.85, 13.51, 5.43], [0.32, 7.69, 4.27], [6.87, 3.72, 11.67], [2.91, 1.72, 6.64], [4.39, 9.31, 12.47], [12.09, 10.94, 2.46], [14.26, 10.6, 5.78], [2.41, 13.09, 10.5], [8.0, 9.03, 10.74], [0.61, 12.82, 8.98], [9.4, 14.46, 14.41], [12.24, 10.49, 7.01], [4.34, 11.33, 7.6], [0.2, 5.9, 2.81], [10.19, 3.69, 14.43], [5.94, 8.05, 13.72], [2.26, 5.02, 1.93], [5.55, 0.27, 12.45], [9.79, 9.39, 14.28], [1.84, 2.73, 1.96], [0.68, 13.15, 3.11], [4.56, 8.62, 10.25], [8.98, 0.65, 6.42], [3.41, 1.68, 3.36], [1.0, 2.14, 11.78], [0.58, 8.17, 9.51], [1.96, 14.13, 6.06], [5.9, 4.16, 6.69], [11.05, 7.18, 8.53], [5.1, 4.84, 8.75], [2.14, 1.98, 8.84], [5.37, 10.2, 3.97]]}}, "density": {"method": "The volume that VASP's r²SCAN+rVV10 gave after the learned potential's quench.", "known_error": "It was about 4% under the measured density in 32 chalcogenide glasses and films.", "g_per_cm3": 4.01}, "thermal_conductivity": {"method": "Calculated by the harmonic theory of Allen and Feldman, in r²SCAN+rVV10 without spin, by our plane-wave PAW DFT code. That relaxed the cell's atoms again at its volume, to 0.003 eV/Å, and found its force constants by perturbation theory, at 300 eV and Γ. They were interpolated to 4×4×4 wavevectors, with the long-ranged forces of the Born charges. A mode's diffusivity sums its couplings to the others by the heat flux, and we gave that sum's delta function a Gaussian's standard deviation of 0.4 meV, which is four spacings of the lower half of the modes. The modes have Bose–Einstein statistics, and the structure is frozen at every temperature. Anharmonicity, the long free paths of sound waves, any electrons' heat and a film's interfaces are left out.", "known_error": "It usually reads low, and it failed its check on changes. For about 35 chalcogenide glasses and films at room temperature, it gave a median of about 0.75 of the measured value, and 0.6 to 1.15 for eight in ten. Most bulk selenides read about 0.7, as did Ge₂Sb₂Te₅, the best-measured film, while one laboratory's films and two Te-rich glasses mostly read high. It followed the changes among bulk Ge–Ga–Se glasses, but among like tellurides it did worse than assuming none. Other temperatures are unchecked, and many such glasses soften or crystallise below 600 K.", "at_300_k_w_per_m_k": 0.126, "along_x_y_and_z_at_300_k_w_per_m_k": [0.109, 0.123, 0.146], "by_temperature_w_per_m_k": {"100 K": 0.115, "150 K": 0.121, "200 K": 0.124, "250 K": 0.125, "300 K": 0.126, "400 K": 0.127, "500 K": 0.127, "600 K": 0.127}}, "dielectric_response": {"method": "Perturbation theory in r²SCAN+rVV10 by our DFT code, on one shifted k-point, with the ions' part from the harmonic modes at Γ. One soft mode can dominate that part in a cell.", "known_error": "These weren't checked against measurements, and defect levels in a quenched cell's gap can inflate them. In 99 chalcogenide cells the electronic constant was a median 6% above that of a method in VASP, and the static one 9%.", "electronic_dielectric_constant": 6.16, "static_dielectric_constant": 7.61, "mean_born_charges_e": {"Ge": 2.34, "S": -0.66, "Se": -0.58}}, "run_times": ["r²SCAN+rVV10 relaxation, perturbation theory with a field and Allen–Feldman sums in our DFT code (100 atoms): 1,008 s on 16 vCPUs (AMD EPYC)."]}